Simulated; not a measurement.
{"formula": "RbNaNpF6", "space_group": "P-31c", "property": "electric field gradients and quadrupole couplings", "method": {"name": "r²SCAN+U (U = 1 eV on Np)", "program": "dft", "known_error": "In our tests on 74 crystals, none a known magnet or with a U, 83 quadrupole couplings lay typically 10% from the measured ones, but small ones can be far off, and in four salts with nearly degenerate d orbitals Fe's Mössbauer splittings were mostly 1.6 to 3 times too large."}, "notes": ["The gradients are for atoms at rest. Vzz is the tensor's principal value of largest size. A coupling is the size of eQVzz/h, for the isotope's tabulated quadrupole moment Q (Stone, IAEA, INDC(NDS)-0833, 2021).", "Spin–orbit coupling is left out, which can move the gradients at and beside Np. In our tests it moved some heavy elements' by next to nothing, and Bi's in Bi₂Se₃ by over half.", "The gradients are those of the magnetic state, whose order, uneven filling of the orbitals or slight distortion can give a site a gradient or an asymmetry that the structure's symmetry forbids. Where it makes a site's atoms differ, the largest is given. An NQR line leaves out the hyperfine field of that order, which would split it.", "The remaining notes are on the crystal's structure and ground state.", "The ground state's moments on neptunium are the spins alone, without the orbital moments that spin–orbit coupling brings. The real moments on neptunium, and their order, may be quite different, or they may vanish.", "With spin–orbit coupling a gap in r²SCAN+U is usually too narrow, so it needn't be nearer the real one than the gap without.", "r²SCAN+U can choose the wrong magnetic order, or give one to a crystal that really has none."], "caution": "The crystal's structure or ground state is in some doubt; see the notes after the results.", "values": {"sites": {"Rb": {"Vzz_1e21_V_per_m2": -0.9, "asymmetry": 0.0, "isotope": "87Rb", "quadrupole_coupling_size_MHz": 2.91, "highest_NQR_line_MHz": 1.45}, "Na": {"Vzz_1e21_V_per_m2": 0.23, "asymmetry": 0.0, "Vzz_axis": "along c", "isotope": "23Na", "quadrupole_coupling_size_MHz": 0.582, "highest_NQR_line_MHz": 0.291}, "Np": {"Vzz_1e21_V_per_m2": null}, "F": {"Vzz_1e21_V_per_m2": 2.84, "asymmetry": 0.25}}}, "structure": {"cell": {"a": 6.035, "c": 11.65}, "sites": [["Rb", "2b", 0, 0, 0], ["Na", "2c", "1/3", "2/3", 0.25], ["Np", "2d", "2/3", "1/3", 0.25], ["F", "12i", 0.0167, 0.3796, 0.649]], "relaxed_in": "r²SCAN+U (U = 1 eV on Np)", "starting_structure": "a calculated one from the Alexandria database"}, "ground_state": {"method": "r²SCAN+U", "program": "dft", "energy_above_hull_meV_per_atom": 60, "magnetic_order": "ferromagnetic", "kind_of_order_is_decided_in_this_method": false}, "notes_on_the_results": {"notes": ["In 10²¹ V/m², Vzz comes out as +21.9 (asymmetry 0.00) at Np. That isn't given as a value, since the f shell may be partly filled, and this calculation can't be relied on for which of its orbitals are filled.", "The remaining notes are on the crystal's structure and ground state.", "The magnetic order is undecided, since the lowest states are too close to rank with confidence.", "The electrons with a U may settle in several states, and this is the lowest that a search found in this cell."]}, "run_times": {"this_property": ["r²SCAN+U single point with electric field gradients (18 atoms, 144 k-points, spin-polarised): 16 s on 16 vCPUs (AMD EPYC)."]}}